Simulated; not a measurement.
{"property": "core-level binding energies and their shifts (XPS)", "surface": "amorphous Al₂O₃ with 7.2 OH per nm²", "species": "SiH(NMe2)3 (tris(dimethylamino)silane), adsorbed whole. 1 of its N is bonded to 1 Al of the surface. It accepts 1 hydrogen bond.", "structure_from": "r²SCAN+rVV10 in our DFT code relaxed it, after a search with a learned potential. It's the lowest structure found in which the adsorbate stays whole, and its reactions, which may lead lower, weren't searched for. In that functional it lies at -1.39 eV from the clean slab and the free adsorbate.", "series": ["Core levels after adsorption of the dimethylaminosilanes on amorphous Al₂O₃ with 7.2 OH per nm², changing the number of amino groups", "Core levels after adsorption of SiH(NMe2)3 on hydroxylated amorphous oxides, changing the oxide"], "slab": "The slab was cut from a glass that the learned potential PET-MAD-S 1.6 quenched from the melt, and that r²SCAN+rVV10 relaxed to zero stress. Its lower part is held, and carries three split water molecules. That potential placed the water, and annealed the slab, and r²SCAN+rVV10 then chose among several forms. Here its cell has 36 Al, 61 O, 33 H, Si, 6 C and 3 N in all, on 1.11 nm², which makes 0.90 of the added species per nm². This is one patch of 1.1 nm² of one glass, whose sites differ from each other and from other patches'. The clean face is metastable, as a rearranged form of a slab of 111 atoms lies about 1.0 eV lower in r²SCAN+rVV10.", "definition": "A binding energy is the energy that takes one electron out of that atom's core shell, with the other electrons relaxed and the nuclei held, as in the main line of an X-ray photoelectron spectrum (XPS). It counts from the clean face's vacuum level, with the substrate's own lines held where they are on the clean face, as spectra are aligned in practice. A measured spectrum counts from the sample's Fermi level, and so lies several eV lower, so it's the distances between the lines here, the substrate's included, that compare with one. A shift is this line less the other, so that a positive one is a higher binding energy. Its initial-state part is the change in the depth of the shell's Kohn–Sham level without a hole, and its final-state part is the rest, which is negative where the hole is better screened. Satellites, multiplets and vibrations are left out.", "method": "Plane-wave PAW DFT in VASP 6.6.1, in r²SCAN, HSE06 and PBEsol, all on that one structure, with a cutoff of 450 eV, real-space projectors, Gaussian smearing of 0.05 eV, the Γ point, and the Coulomb kernel cut off across the vacuum. The PAW files are Al_GW, O, H, Si_GW, C and N_GW. Each energy is the difference of two self-consistent total energies, with and without the hole (ΔSCF). The hole is spherical and has no spin, and the rest of the core is frozen. The runs have no spin. The electron leaves the slab. Our own classical correction turns the thin slab, with a hole in every cell, into a thick solid with one hole. It treats the hole as a charge in a layered dielectric (after Komsa and Pasquarello, Phys. Rev. Lett. 110, 095505, 2013), whose permittivity is the slab's own answer to a field in r²SCAN. With a hole the bands' fillings are held, with few or no empty bands, so VASP's warnings of too few bands and of their order are expected. The energy is minimised until a step gains under 3 meV, or for at most 16 steps (twice, if those still gain over 30), in PBEsol from the ground state's orbitals, and then in each other functional from the last one's. That aims at the state which grows out of the ground state, though where the hole pulls an empty level down, electrons can drift into it. Charges are Bader's, from critic2, and count the hole's own. They're only a rough guide to a shift, since a hole makes its atom's basin swell, and the border between two atoms of one element moves easily. So a species' gain of Bader electrons overstates what the hole draws from the slab, most of all where its atom is bonded to the surface. A bond here is a distance within about 0.4 Å of the sum of two covalent radii.", "scale": "The calculation gives only differences, so each functional is made to match one measured line of each element, which no shift depends on: Si 2p3/2 at 107.1 eV in SiH4 gas (our estimate from the 107.3 eV that Ozaki et al., 2016 give for Si 2p, which we take for the doublet's centre); N 1s at 405.52 eV in NH3 gas (as given by Jana and Herbert, 2023); C 1s at 290.84 eV in CH4 gas (as given by Wang and Chong, 2025); Al 2p3/2 at 72.7 eV from the Fermi level in aluminium (as given by Preobrajenski et al., 2021), with HSE06 made to match r²SCAN on AlCl3 gas instead; O 1s at 539.9 eV in H2O gas (as given by Ozaki et al., 2016). ", "known_errors": "Our lab check was on OH, water and small molecules on oxides, half of them on TiO₂. r²SCAN missed 14 measured shifts between two lines of one element in one sample by 0.30 eV on average, or 11% of their mean size (HSE06 by 0.31 eV and PBEsol by 0.29 eV), and by 1.1 at most, and had the right sign in 14 of the 14 of 0.2 eV or more. It missed 4 distances between lines of unlike elements by 0.34 eV on average, or 0.16% (HSE06 by 0.26 eV and PBEsol by 0.53 eV), and by 0.5 at most. That met our own marks. It had no case like this one, with such a species on this sort of substrate, so these values' errors may be larger. The scale of Al is set in a metallic crystal, and carries over to other materials less well. On such scales r²SCAN's binding energies of gases were off from measurements by -0.1 to +0.1 eV for Sn, -1.2 to -0.3 eV for Ti, -1.1 to -0.3 eV for Cr, +0.3 to +0.4 eV for Fe and +0.2 to +0.9 eV for Co (at most 0.3%), and no other element was tested. A distance between such a line and another element's has that error too, and shifts between like compounds should be surer. On the molecules by which we chose the PAW files, r²SCAN's shifts differed on average from those of all-electron PySCF, whose whole core relaxes, by 0.18 eV for Si (7%; 6 molecules; 0.11 eV in the final-state part alone), 0.04 eV for N (1%; 8 molecules; 0.02 eV in the final-state part alone), 0.05 eV for C (1%; 10 molecules; 0.03 eV in the final-state part alone), 0.15 eV for Al (6%; 6 molecules; 0.09 eV in the final-state part alone) and 0.03 eV for O (2%; 8 molecules; 0.05 eV in the final-state part alone). In tests on a few insulators and semiconductors, a line moved by 0.03 eV on average and 0.16 at most with the holes twice as far apart, at the same coverage (21 holes, in PBEsol); by 0.03 eV on average and 0.10 at most with a thicker slab (9 holes, in PBEsol); by 0.01 eV on average and 0.08 at most with a finer k-mesh (15 holes, in PBEsol); by 0.03 eV on average and 0.13 at most with a cutoff of 600 eV and exact projectors (9 holes, in r²SCAN). Between our thin slabs of one compound, the distance of the substrate's own lines from each other varies by up to about 0.4 eV (0.7 in SrTiO₃). No shift of a surface species from a free molecule was checked against measurements, and such a one also has the error of the face's vacuum level. The lines are for this coverage, and include the field of the species in the other cells. In three PBEsol tests outside metals, a quarter of the coverage moved a line by 0.14 to 0.37 eV, or 14 to 27% of the species' change to the vacuum level. A line also depends on its structure: bonds 0.02 Å shorter moved one molecule's Hf 4f by 0.22 eV.", "substrate": {"about": "Its own lines are of a hole on one atom near the clean slab's middle, which is only 5 Å under its outermost atoms, moved by their initial-state shifts to the mean of that element's atoms there.", "binding_energy_eV": {"Al 2p3/2": {"r²SCAN": 79.2, "HSE06": 79.16, "PBEsol": 78.93}, "O 1s": {"r²SCAN": 536.03, "HSE06": 535.99, "PBEsol": 536.04}}, "standard_deviation_of_those_atoms'_levels_in_r²SCAN_eV": {"Al": 0.38, "O": 0.44}, "electronic_permittivity_in_the_slab's_middle_in_r²SCAN": 2.8, "change_of_the_vacuum_level_from_the_clean_face's_in_r²SCAN_eV": -1.13}, "lines": [{"line": "Si 2p3/2", "atom": "Si1", "which_is": "Si in SiH(NMe2)3, bonded to H and 3 N", "atoms_like_it_with_itself": 1, "bond_lengths_ang": {"H": [1.46], "N": [1.72, 1.75, 1.82]}, "height_over_the_clean_face's_outermost_heavy_atom_ang": 0.6, "binding_energy_eV": {"r²SCAN": 107.05, "HSE06": 107.13, "PBEsol": 106.91}, "shifts": [{"from": "free SiH(NMe2)3's Si bonded to H and 3 N", "eV": {"r²SCAN": 0.89, "HSE06": 0.93, "PBEsol": 0.82}, "initial-state_part_in_r²SCAN_eV": 1.76, "final-state_part_in_r²SCAN_eV": -0.87}], "in_r²SCAN": {"bader_charge_without_and_with_the_hole_e": [2.94, 2.68], "species'_gain_of_bader_electrons_with_the_hole": 0.11, "correction_for_the_hole's_images_already_included_eV": 3.12}}, {"line": "N 1s", "atom": "N2", "which_is": "N in SiH(NMe2)3, bonded to 2 C and Si, and to Al of the surface", "atoms_like_it_with_itself": 1, "bond_lengths_ang": {"C": [1.49, 1.5], "Si": [1.82], "surface Al": [2.14]}, "height_over_the_clean_face's_outermost_heavy_atom_ang": 0.2, "binding_energy_eV": {"r²SCAN": 404.98, "HSE06": 405.06, "PBEsol": 405.04}, "shifts": [{"from": "free SiH(NMe2)3's N bonded to 2 C and Si", "eV": {"r²SCAN": 1.22, "HSE06": 1.26, "PBEsol": 1.11}, "initial-state_part_in_r²SCAN_eV": 2.26, "final-state_part_in_r²SCAN_eV": -1.04}], "in_r²SCAN": {"bader_charge_without_and_with_the_hole_e": [-1.55, -1.34], "species'_gain_of_bader_electrons_with_the_hole": 0.11, "correction_for_the_hole's_images_already_included_eV": 3.08}}, {"line": "C 1s", "atom": "C3", "which_is": "C in SiH(NMe2)3, bonded to 3 H and N", "atoms_like_it_with_itself": 6, "bond_lengths_ang": {"H": [1.09, 1.1, 1.1], "N": [1.48]}, "height_over_the_clean_face's_outermost_heavy_atom_ang": 0.4, "binding_energy_eV": {"r²SCAN": 291.32, "HSE06": 291.36, "PBEsol": 291.22}, "shifts": [{"from": "free SiH(NMe2)3's C bonded to 3 H and N", "eV": {"r²SCAN": 0.19, "HSE06": 0.22, "PBEsol": 0.11}, "initial-state_part_in_r²SCAN_eV": 1.09, "final-state_part_in_r²SCAN_eV": -0.9}], "in_r²SCAN": {"bader_charge_without_and_with_the_hole_e": [0.33, -0.79], "species'_gain_of_bader_electrons_with_the_hole": 0.07, "range_of_the_like_atoms'_initial-state_shifts_from_this_one_eV": [-0.05, 0.3], "correction_for_the_hole's_images_already_included_eV": 3.09}}, {"line": "N 1s", "atom": "N4", "which_is": "N in SiH(NMe2)3, bonded to 2 C and Si", "atoms_like_it_with_itself": 2, "bond_lengths_ang": {"C": [1.45, 1.45], "Si": [1.72]}, "height_over_the_clean_face's_outermost_heavy_atom_ang": 2.0, "binding_energy_eV": {"r²SCAN": 404.42, "HSE06": 404.47, "PBEsol": 404.5}, "shifts": [{"from": "free SiH(NMe2)3's N bonded to 2 C and Si", "eV": {"r²SCAN": 0.67, "HSE06": 0.68, "PBEsol": 0.59}, "initial-state_part_in_r²SCAN_eV": 1.41, "final-state_part_in_r²SCAN_eV": -0.74}], "in_r²SCAN": {"bader_charge_without_and_with_the_hole_e": [-1.57, -1.33], "species'_gain_of_bader_electrons_with_the_hole": 0.09, "range_of_the_like_atoms'_initial-state_shifts_from_this_one_eV": [0.0, 0.33], "correction_for_the_hole's_images_already_included_eV": 3.27}}, {"line": "Al 2p3/2", "atom": "Al5", "which_is": "surface Al bonded to 5 O, and to N of the species", "atoms_like_it_with_itself": 1, "bond_lengths_ang": {"O": [1.82, 1.88, 1.88, 1.96, 2.24], "species N": [2.14]}, "height_over_the_clean_face's_outermost_heavy_atom_ang": -1.8, "binding_energy_eV": {"r²SCAN": 79.84, "HSE06": 79.83, "PBEsol": 79.53}, "shifts": [{"from": "the substrate's own line", "eV": {"r²SCAN": 0.64, "HSE06": 0.67, "PBEsol": 0.59}, "initial-state_part_in_r²SCAN_eV": 0.68, "final-state_part_in_r²SCAN_eV": -0.04}], "in_r²SCAN": {"bader_charge_without_and_with_the_hole_e": [2.51, 2.89], "correction_for_the_hole's_images_already_included_eV": 2.88}}], "agreement_of_the_functionals": {"shifts_whose_sign_they_agree_on": 5, "shifts_whose_sign_they_disagree_on": 0, "their_mean_span": "0.10 eV, or 15% of the shifts' mean size"}, "clean_face's_top_atoms'_binding_energies_in_r²SCAN_eV": ["Al bonded to 5 O, 1.4 Å deep: 79.40", "Al bonded to 5 O, 3.2 Å deep: 79.84", "Al bonded to 6 O, 2.8 Å deep: 79.67", "Al bonded to 4 O, 3.0 Å deep: 79.31"], "structure": {"about": "In Å, with z along the outward normal. The atoms with lines are numbered, and the rest of the species and the slab's nearest atoms follow.", "cell_ang": [[10.363, 0.0, 0.0], [-0.074, 10.699, 0.0], [0.0, 0.0, 26.0]], "atoms": ["Si1 0.00 0.00 0.00", "N2 1.44 1.04 -0.37", "C3 -0.82 -2.51 -0.19", "N4 -0.77 0.50 1.46", "Al5 2.14 1.08 -2.40", "H -1.02 0.24 -1.03", "C -1.96 1.34 1.40", "C -0.18 0.49 2.78", "H -2.69 1.01 2.15", "H -2.43 1.27 0.42", "H -1.73 2.39 1.61", "H 0.71 -0.14 2.81", "H -0.89 0.10 3.52", "H 0.11 1.50 3.11", "C 0.99 2.42 -0.01", "C 2.63 0.71 0.47", "H 0.06 2.67 -0.53", "H 1.74 3.16 -0.31", "H 0.84 2.50 1.07", "H 3.40 1.46 0.29", "H 3.04 -0.26 0.19", "H 2.37 0.72 1.53", "C 1.11 -2.27 1.20", "N 0.39 -1.70 0.05", "H 2.03 -1.72 1.41", "H 1.40 -3.30 0.97", "H 0.49 -2.29 2.10", "H -1.47 -2.54 0.69", "H -1.38 -2.11 -1.04", "H -0.52 -3.54 -0.43", "H 1.46 -2.46 -1.11", "O 3.22 -0.37 -2.45", "O 3.50 2.28 -1.92", "O 0.61 0.15 -2.97", "O 1.05 2.61 -2.99", "H 3.26 3.16 -1.57", "O 3.18 1.42 -4.36", "H -2.47 3.29 -0.61", "O 3.04 4.97 -1.04", "H -1.53 5.54 -2.00", "O 4.66 -2.04 -0.54", "O -0.33 -2.62 -3.39", "O 2.19 -2.92 -1.59", "Al -0.27 1.59 -3.56", "H 5.44 -1.49 -0.48", "O -2.78 -0.80 -3.07", "O -1.92 2.02 -3.00", "H 3.68 5.26 -0.39", "O -2.37 4.05 -1.18", "Al 4.13 -0.17 -4.06", "Al 3.77 -2.03 -2.03", "Al 4.52 2.47 -3.46", "Al -1.91 -1.93 -4.06", "O -1.54 5.46 -2.97"]}, "run_times": ["the ground state of a slab in VASP, in PBEsol and then r²SCAN and then HSE06, with its answer to a field (140 atoms): 1,371 s on 16 vCPUs (AMD EPYC).", "a core hole of a slab in VASP, in PBEsol and then r²SCAN and then HSE06, 5 runs (140 atoms): 467 to 744 s each on 16 vCPUs (AMD EPYC, Intel Xeon)."]}